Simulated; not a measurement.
{"formula": "Cs2PtH4", "space_group": "P4_2/mnm", "property": "Bader charges", "method": {"name": "r²SCAN, with Bader's analysis of the density", "program": "our DFT code", "known_error": "In our tests on over 100 crystals, our DFT code's and VASP's mean charges of an element differed by 0.01 e in the median, and by about 0.3 e at most, in perchlorates, where our DFT code's match a calculation with all the electrons."}, "notes": ["A Bader charge is not an oxidation state: in a salt it's usually smaller, and in an alloy it also counts how the atoms share the space.", "Our own script averages the atoms' charges, and gives any maximum of the density on a bond between two like atoms of a non-metal or metalloid to those atoms.", "The values leave out spin–orbit coupling.", "The remaining notes are on the crystal's structure and ground state.", "The gap in r²SCAN is typically 20 to 30% too narrow, by our tests.", "With spin–orbit coupling a gap in r²SCAN is usually too narrow, so it needn't be nearer the real one than the gap without."], "structure": {"cell": {"a": 6.195, "c": 8.779}, "sites": [["Cs", "4d", 0, 0.5, 0.25], ["Pt", "2a", 0, 0, 0], ["H", "4e", 0, 0, 0.1878], ["H", "4f", 0.1883, 0.1883, 0]], "relaxed_in": "r²SCAN", "starting_structure": "a calculated one from the Materials Project"}, "values": {"mean_charges_e": {"Cs": 0.81, "Pt": -0.23, "H": -0.35}, "mean_basin_volumes_Å3": {"Cs": 39.8, "Pt": 30.6, "H": 10.8}}, "ground_state": {"method": "r²SCAN", "program": "our DFT code", "energy_above_hull_meV_per_atom": 0, "magnetic_order": "none"}, "notes_on_the_results": {"notes": ["The basins leave out 9% of the cell, where the density is under 0.001 electrons per bohr³."]}, "run_times": {"this_property": ["Our DFT code, r²SCAN single point with Bader charges (14 atoms, 108 k-points): 13 s on 4 vCPUs (AMD EPYC)."]}}